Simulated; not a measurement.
{"formula": "Ga3AlP4", "space_group": "P-43m", "property": "a dopant's or impurity's charge states, levels and formation energy", "of": {"defect": "Mn on Ga's site"}, "series": ["Guests on Ga's site in Ga3AlP4 (P-43m)", "Mn on Ga's site in different crystals"], "results": {"r²SCAN": {"method": {"name": "r²SCAN supercell at one k-point, searched from several starting structures in PBEsol, corrected for its size, and set against HSE06's band edges, with the energies of the states that are stable or nearly so from a larger supercell of 96 atoms", "program": "VASP 6.6.1 for the supercells and the alignment of the band edges, and our DFT code for the host's permittivities, gap in HSE06 and competing phases, with our own scripts for the search, the relaxations and the size correction", "known_error": "As it's run here, against 45 measured levels of 3d metals on a site (19 in Si or Ge), this method was 0.21 eV off on average, or 17% of the gap (101% at worst), and mostly too high, where guessing mid-gap is 24% off. Any that it didn't find in the gap (8) count as at its edge. That missed our pass mark, since it often mistook the change from one guest to another. As it's run here, 30 levels of 3d metals were 0.19 eV from measured ones on average, or 22% of their mean depth, and mostly too high. Any that it didn't find in the gap (1) count as at its edge. The tests of the method as it's run here weren't blind: the calculation, and our rules for which values count, were refined after results on those cases had been seen, though nothing was fitted to them. With earlier builds and no larger supercell, a blind test passed our mark on 28 levels of Ti to Cu, nearly all in tetrahedral semiconductors, whose depths were 0.18 eV from measured ones on average (21% of the mean depth), though both in gaps of over 3.5 eV were 0.8 eV too high. Formation energies were checked only for 8 interstitial 3d metals in Si, and were 0.43 eV (16%) from measured ones on average, and mostly too low.", "formation_energies": "They are VASP's, all lowered by 0.01 eV, which is our DFT code's difference from it on single points at a charge of −1, each with its own elements. That is because VASP's PAW files here are lighter."}, "values": {"host_band_gap_in_HSE06_eV": 2.29, "stable_charges": [1, 0, -1], "transition_levels": [{"charges": "+1/0", "above_valence_band_eV": 0.24, "below_conduction_band_eV": 2.04}, {"charges": "0/-1", "above_valence_band_eV": 0.67, "below_conduction_band_eV": 1.61}], "formation_energy_with_fermi_level_at_valence_band_top_eV": {"+1": 0.94, "0": 1.18, "-1": 1.85, "-2": 4.66}, "formation_energy_with_fermi_level_in_mid_gap_eV": 0.71, "growth_for_these_energies": {"favours_the_defect": "most", "chemical_potentials_from_elements_at_0_K_eV": {"Mn": -0.68, "Ga": -0.49}, "in_equilibrium_with": ["solid GaP from the Materials Project", "solid MnP (structure from our own calculations)"]}, "unpaired_electrons": {"+1": 3, "0": 4, "-1": 5}}, "bader_charges": {"method": "Bader's partition of r²SCAN's density in our DFT code, on VASP's structures and spins, in units of e. They are usually much smaller than formal charges.", "by_the_cell's_charge": {"+1": {"guest": 0.98, "atom_that_it_replaces": 0.92, "nearest_neighbours": [{"element": "P", "count": 4, "mean_charge": -1.18, "in_the_perfect_crystal": -1.24}]}, "0": {"guest": 1.01, "atom_that_it_replaces": 0.92, "nearest_neighbours": [{"element": "P", "count": 4, "mean_charge": -1.28, "in_the_perfect_crystal": -1.24}]}, "−1": {"guest": 1.0, "atom_that_it_replaces": 0.92, "nearest_neighbours": [{"element": "P", "count": 4, "mean_charge": -1.37, "in_the_perfect_crystal": -1.24}]}}}, "second_code": {"method": "Our DFT code repeated the stable states in r²SCAN as single points on VASP's structures and spins, with its own PAW files and its own energies of the elements. It then searched each for a lower electronic state, with the spin free and the atoms held. The structures, the band edges, any change in a larger supercell and any hydrogen-like estimate are taken from the first calculation, so those aren't checked.", "levels_above_valence_band": {"(+1/0)": {"VASP_eV": 0.24, "dft_eV": 0.26, "difference_as_percent_of_the_gap": 0.4}, "(0/−1)": {"VASP_eV": 0.67, "dft_eV": 0.67, "difference_as_percent_of_the_gap": 0.1}}, "formation_energy_from_the_elements_in_mid_gap": {"VASP_eV": 0.52, "dft_eV": 0.51, "difference_as_percent": -1.0}, "search_by_charge": {"+1": "It found no state more than 0.05 eV lower.", "0": "It found no state more than 0.05 eV lower.", "−1": "It found no state more than 0.05 eV lower."}}}, "HSE06": {"method": {"name": "HSE06 supercell at one k-point, with the atoms relaxed from where r²SCAN left them after a search in PBEsol, and corrected for its size, with r²SCAN's changes of energy in a larger supercell of 96 atoms", "program": "Our DFT code, after the semilocal runs in VASP 6.6.1, with our own scripts for the search, the relaxations and the size correction", "known_error": "As it's run here, against 45 measured levels of 3d metals on a site (19 in Si or Ge), this method was 0.18 eV off on average, or 16% of the gap (101% at worst), where guessing mid-gap is 24% off. Any that it didn't find in the gap (7) count as at its edge. That missed our pass mark, since it often mistook the change from one guest to another. As it's run here, 30 levels of 3d metals were 0.18 eV from measured ones on average, or 21% of their mean depth. Any that it didn't find in the gap (5) count as at its edge. The tests of the method as it's run here weren't blind: the calculation, and our rules for which values count, were refined after results on those cases had been seen, though nothing was fitted to them."}, "values": {"host_band_gap_eV": 2.29, "stable_charges": [1, 0, -1], "transition_levels": [{"charges": "+1/0", "above_valence_band_eV": 0.02, "below_conduction_band_eV": 2.27}, {"charges": "0/-1", "above_valence_band_eV": 0.41, "below_conduction_band_eV": 1.88}]}}, "DD-RSH-CAM": {"method": {"name": "DD-RSH-CAM supercell at one k-point, with the atoms relaxed from where r²SCAN left them after a search in PBEsol, and corrected for its size, with r²SCAN's changes of energy in a larger supercell of 96 atoms", "program": "Our DFT code, after the semilocal runs in VASP 6.6.1, with our own scripts for the search, the relaxations and the size correction", "known_error": "As it's run here, against 42 measured levels of 3d metals on a site (19 in Si or Ge), this method was 0.23 eV off on average, or 19% of the gap (89% at worst), where guessing mid-gap is 24% off. Any that it didn't find in the gap (7) count as at its edge. That missed our pass mark, since it often mistook the change from one guest to another. It gave no value for 3 more. As it's run here, 27 levels of 3d metals were 0.44 eV from measured ones on average, or 51% of their mean depth. We count that as a miss. Any that it didn't find in the gap (7) count as at its edge. It gave no value for 3 more, which may be the harder ones. The tests of the method as it's run here weren't blind: the calculation, and our rules for which values count, were refined after results on those cases had been seen, though nothing was fitted to them."}, "values": {"stable_charges": null, "transition_levels": null}}}, "formation_energy_from_the_elements_in_mid_gap": {"about": "The guest comes from its element at 0 K, and any atom that it replaces returns to its own, so no compound limits their chemical potentials. The Fermi level is in the middle of HSE06's gap, and each method has its own lowest charge there. The elements have r²SCAN's structures and magnetic orders in each method, but for weak moments and moves worth under 0.05 eV, and any change that r²SCAN found in a larger supercell is added in each. Unless it's noted otherwise, the r²SCAN and rev-vdW-DF2 values are VASP's, shifted by our DFT code's difference from it on single points in r²SCAN. The HSE06 value comes from the same code and supercells as its levels, with no dispersion forces. The rev-vdW-DF2 value comes from single points in VASP on r²SCAN's structures and spins, at each charge within 0.5 eV of the lowest in r²SCAN. HSE06's and rev-vdW-DF2's formation energies haven't been checked against measurements. HSE06's value rests on elemental Mn, and a hybrid is poorly suited to a magnetic metal.", "r²SCAN": {"program": "VASP, shifted towards our DFT code", "charge": -1, "energy_eV": 0.51}, "HSE06": {"program": "our DFT code", "charge": -1, "energy_eV": 0.03, "by_charge_with_fermi_level_at_valence_band_top_eV": {"+1": 0.75, "0": 0.76, "−1": 1.17}}, "rev-vdW-DF2": {"program": "VASP, shifted towards our DFT code", "charge": -1, "energy_eV": 1.09}, "agreement": {"on_the_sign": "too near zero to tell", "spread_eV": 1.06, "spread_as_percent_of_the_mean_size": 195}}, "explaining_quantities": {"about": "These are for the first supercell, and the charges that came out stable, except those whose energy is only an estimate. Each functional relaxes from the last one's structure, and stops once it's predicted to gain under 8 meV more (16 in r²SCAN, after its first step), so distances may be a few hundredths of an Å off its own minimum, or still the last one's. One k-point can split bonds that should be equal, by as much as 6% for a soft centre in a narrow gap, and so a splitting of that size doesn't show a real distortion. A guest's move off its site may be false too. Orbitals are Kohn–Sham ones at the supercell's one k-point, which misses the band edges, and count from that functional's own valence-band top with no correction for the cell's charge, so they aren't transition levels. The nearest atoms needn't all be bonded.", "host_band_edges_on_r²SCAN's_structure_with_the_mean_potentials_aligned": {"r²SCAN": {"valence_band_top_eV": 0.0, "conduction_band_bottom_eV": 1.89}, "HSE06": {"valence_band_top_eV": -0.26, "conduction_band_bottom_eV": 2.03}}, "host_static_permittivity_in_r²SCAN_principal_values": [10.9, 10.9, 10.9], "r²SCAN": {"moments_and_shares": "within VASP's atomic spheres", "nearest_atoms_of_the_replaced_atom_Å": {"P": [2.36, 2.36, 2.36, 2.36]}, "by_charge": {"+1": {"nearest_atoms_Å": {"P": [2.31, 2.32, 2.33, 2.33]}, "guest_off_its_site_Å": 0.05, "largest_move_of_a_host_atom_Å": 0.09, "the_cell's_moment_μB": 3, "moment_on_the_guest_μB": 3.39, "highest_filled_orbital": {"eV": -0.27, "percent_on_the_guest": 29}, "lowest_empty_orbital": {"eV": 0.05, "percent_on_the_guest": 36}}, "0": {"nearest_atoms_Å": {"P": [2.36, 2.36, 2.37, 2.37]}, "guest_off_its_site_Å": 0.0, "largest_move_of_a_host_atom_Å": 0.08, "the_cell's_moment_μB": 4, "moment_on_the_guest_μB": 3.78, "highest_filled_orbital": {"eV": -0.1, "percent_on_the_guest": 31}, "lowest_empty_orbital": {"eV": 0.22, "percent_on_the_guest": 40}}, "-1": {"nearest_atoms_Å": {"P": [2.41, 2.4, 2.41, 2.41]}, "guest_off_its_site_Å": 0.01, "largest_move_of_a_host_atom_Å": 0.05, "the_cell's_moment_μB": 5, "moment_on_the_guest_μB": 4.16, "highest_filled_orbital": {"eV": 0.11, "percent_on_the_guest": 38}, "lowest_empty_orbital": {"eV": 2.11, "percent_on_the_guest": 24}}}}, "HSE06": {"moments_and_shares": "Hirshfeld's and Voronoi's, in our DFT code", "nearest_atoms_of_the_replaced_atom_Å": {"P": [2.36, 2.36, 2.36, 2.36]}, "by_charge": {"+1": {"nearest_atoms_Å": {"P": [2.37, 2.38, 2.41, 2.42]}, "guest_off_its_site_Å": 0.05, "largest_move_of_a_host_atom_Å": 0.09, "the_cell's_moment_μB": 3, "moment_on_the_guest_μB": 3.95, "highest_filled_orbital": {"eV": -0.44, "percent_on_the_guest": 11}, "lowest_empty_orbital": {"eV": 0.21, "percent_on_the_guest": 17}}, "0": {"nearest_atoms_Å": {"P": [2.4, 2.4, 2.4, 2.4]}, "guest_off_its_site_Å": 0.0, "largest_move_of_a_host_atom_Å": 0.09, "the_cell's_moment_μB": 4, "moment_on_the_guest_μB": 4.12, "highest_filled_orbital": {"eV": -0.27, "percent_on_the_guest": 13}, "lowest_empty_orbital": {"eV": 0.41, "percent_on_the_guest": 21}}, "-1": {"nearest_atoms_Å": {"P": [2.43, 2.43, 2.43, 2.43]}, "guest_off_its_site_Å": 0.0, "largest_move_of_a_host_atom_Å": 0.07, "the_cell's_moment_μB": 5, "moment_on_the_guest_μB": 4.44, "highest_filled_orbital": {"eV": -0.12, "percent_on_the_guest": 16}, "lowest_empty_orbital": {"eV": 2.58, "percent_on_the_guest": 4}}}}, "DD-RSH-CAM": {"moments_and_shares": "Hirshfeld's and Voronoi's, in our DFT code", "nearest_atoms_of_the_replaced_atom_Å": {"P": [2.37, 2.37, 2.37, 2.37]}, "by_charge": {"+1": {"is_settled": false, "nearest_atoms_Å": {"P": [2.42, 2.45, 2.5, 2.5]}, "guest_off_its_site_Å": 0.03, "largest_move_of_a_host_atom_Å": 0.12, "the_cell's_moment_μB": 3, "moment_on_the_guest_μB": 4.38, "highest_filled_orbital": {"eV": -0.46, "percent_on_the_guest": 9}, "lowest_empty_orbital": {"eV": 0.29, "percent_on_the_guest": 12}}, "0": {"is_settled": false, "nearest_atoms_Å": {"P": [2.45, 2.45, 2.45, 2.46]}, "guest_off_its_site_Å": 0.0, "largest_move_of_a_host_atom_Å": 0.11, "the_cell's_moment_μB": 4, "moment_on_the_guest_μB": 4.47, "highest_filled_orbital": {"eV": -0.29, "percent_on_the_guest": 9}, "lowest_empty_orbital": {"eV": 0.34, "percent_on_the_guest": 13}}, "-1": {"is_settled": false, "nearest_atoms_Å": {"P": [2.46, 2.46, 2.46, 2.46]}, "guest_off_its_site_Å": 0.0, "largest_move_of_a_host_atom_Å": 0.09, "the_cell's_moment_μB": 5, "moment_on_the_guest_μB": 4.62, "highest_filled_orbital": {"eV": -0.2, "percent_on_the_guest": 10}, "lowest_empty_orbital": {"eV": 2.71, "percent_on_the_guest": 2}}}}}, "structure": {"host": {"relaxed_in": "r²SCAN", "relaxed_by": "our DFT code", "cell": {"a": 5.459}, "sites": [["Ga", "3c", 0, 0.5, 0.5], ["Al", "1a", 0, 0, 0], ["P", "4e", 0.25, 0.25, 0.25]], "starting_structure": "an ordered model of a disordered alloy, made by putting other elements into a structure from the Materials Project or the Crystallography Open Database and relaxing it with the learned potential PET-OMat"}, "defect_in_r²SCAN": {"supercell_vectors_Å": [[-5.459, -5.459, 5.459], [-5.459, 5.459, 5.459], [-5.459, 0.0, -10.919]], "the_16_nearest_atoms_from_the_guest_by_charge_Å": {"+1": [["P", 1.42, -1.24, -1.34], ["P", -1.41, -1.24, 1.35], ["P", 1.36, 1.37, 1.3], ["P", -1.37, 1.37, -1.28], ["Al", -0.03, -2.63, -2.69], ["Al", 0.03, -2.63, 2.7], ["Ga", -2.76, -2.67, -0.01], ["Ga", 2.77, -2.68, 0.02], ["Al", 0.02, 2.75, -2.69], ["Al", -0.02, 2.76, 2.71], ["Ga", -2.76, 0.02, -2.72], ["Ga", 2.76, 0.01, 2.73], ["Ga", 2.76, 2.78, -0.04], ["Ga", 2.78, 0.07, -2.76], ["Ga", -2.78, 0.07, 2.77], ["Ga", -2.77, 2.79, 0.04]], "0": [["P", -1.4, -1.3, 1.39], ["P", 1.4, -1.3, -1.39], ["P", 1.39, 1.3, 1.4], ["P", -1.4, 1.3, -1.4], ["Al", 0.01, -2.69, 2.72], ["Ga", 2.73, 2.69, 0.0], ["Al", -0.01, -2.69, -2.72], ["Al", 0.0, 2.69, -2.72], ["Ga", -2.73, 2.69, 0.0], ["Ga", -2.73, -2.69, -0.01], ["Al", 0.0, 2.69, 2.73], ["Ga", 2.73, -2.69, 0.0], ["Ga", 2.77, -0.01, 2.77], ["Ga", -2.77, -0.01, -2.78], ["Ga", -2.78, 0.0, 2.77], ["Ga", 2.79, 0.0, -2.77]], "-1": [["P", -1.39, 1.38, -1.4], ["P", -1.38, -1.4, 1.38], ["P", 1.39, -1.4, -1.38], ["P", 1.39, 1.38, 1.39], ["Ga", -2.73, 2.72, -0.02], ["Al", 0.02, 2.72, 2.73], ["Ga", -2.73, -0.03, 2.72], ["Al", -0.01, 2.72, -2.73], ["Ga", 2.73, 2.72, 0.01], ["Ga", 2.73, -0.03, -2.73], ["Ga", -2.73, 0.02, -2.74], ["Ga", 2.73, 0.02, 2.73], ["Al", 0.02, -2.74, -2.73], ["Al", -0.02, -2.74, 2.73], ["Ga", -2.73, -2.75, 0.02], ["Ga", 2.73, -2.75, -0.03]]}}}, "notes": {"on all the methods": ["Charges from +4 to −2 were calculated, in a supercell of 48 atoms whose images lie 9.5 Å apart. There, at one mean-value k-point, away from Γ, VASP relaxed 62 defect structures with PBEsol, and then, with r²SCAN, the best at each charge that the defect held. A relaxation stops, often at its first step in the second functional, once it is predicted to gain under 4 meV more in the first or 8 meV in the second (16 after its first step), and that gain is counted. One that runs out of steps may have up to 50 meV left. The size correction (after Kumagai and Oba) uses a static permittivity of 10.9. Of the structures in PBEsol, 24 began from random distortions, at charges of +2, +1, 0 and −1. Where PBEsol left other forms near the best there, the lowest few were relaxed in r²SCAN too. That stage found no clearly lower state that is counted.", "Every value leaves out spin–orbit coupling, which in r²SCAN narrows the host's gap by 0.02 eV (1%).", "The host was relaxed with its symmetry kept. On a coarser k-mesh that both codes took, VASP's gap with the supercell's PAW files differs from our DFT code's in HSE06 by +0.000 eV (+0.0%), and in DD-RSH-CAM by +0.007 eV (+0.3%).", "DD-RSH-CAM's share of exact exchange comes from the electronic permittivity in r²SCAN, and wasn't made self-consistent. Fitted to the screening in the random-phase approximation on r²SCAN's bands, its inverse range is 1.25 Å⁻¹.", "The search can still miss a lower structure. In 91 settled defects of a random sample, twelve further random starting structures at each charge that they held lowered the least energy at some Fermi level by over 0.1 eV in 11, in r²SCAN's first supercell. The median of those falls was 0.4 eV (17% of the gap), and the largest 1.9 eV. Counting unstable charges too, 27 of 424 states fell by over 0.1 eV. This record's values include no such further random structures.", "To scale any error here, 0.1 eV is 4.4% of this crystal's gap in HSE06. The tests and other runs of ours that the methods' notes cite mostly used earlier builds of the programs."], "on r²SCAN": ["Aligned by the mean electrostatic potential, HSE06's valence-band top lies 0.26 eV below r²SCAN's, and its conduction-band bottom 0.14 eV above r²SCAN's, whose gap is 1.89 eV with the supercell's settings. Unless it is said below, a deep level stays put while those edges move, so its depth changes by that edge's shift.", "With r²SCAN, VASP also relaxed the states that are stable or nearly so in a larger supercell, of 96 atoms whose images lie 13.4 Å apart, and corrected them likewise. That changed their energies by −0.36 eV at +1, −0.18 eV at 0 and −0.01 eV at −1. The results include those changes, while the structures and the relaxation that follows a capture are the first cell's. Any other charge takes the change of the nearest one that was repeated. Counting from the valence-band top, the first cell alone gave (+1/0) at 0.06 eV; (0/−1) at 0.50 eV. A still larger cell might move (+1/0) and (0/−1) by up to as much again, either way.", "At a charge of +1, with three unpaired electrons and 85% of the atoms' spin on one Mn, it has 4 P at 2.32 Å, where Ga had 4 P at 2.36 Å. At a charge of 0, with four unpaired electrons and 91% of the atoms' spin on one Mn, it has 4 P at 2.36 Å, where Ga had 4 P at 2.36 Å. At a charge of −1, with five unpaired electrons and 95% of the atoms' spin on one Mn, it has 4 P at 2.41 Å, where Ga had 4 P at 2.36 Å.", "These energies put the crystal 3 meV per atom above its competing phases of other formulas, which is within the functional's error, so it is taken as level with them, which narrows the chemical potentials' range or fixes them.", "Of that relaxation, 0.05 eV is the correction for the cell's size, mostly for the ions' polarisation beyond it. The motion and its forces are only those within the cell. By the forces that set off that motion, the phonons' mean energy is 34 meV, and so the Huang–Rhys factor is 7.0. That makes the band 0.21 eV wide at half its height in the cold, and 0.28 eV at 300 K. The two states' parabolas cross 2.0 eV up, which is the classical barrier to capture without light. Any error in HSE06's gap passes into these energies. Stiff modes rule the phonons' mean energy, so the Huang–Rhys factor is a lower bound. This isn't the light of a transition within Mn's own d or f shells, which wasn't calculated. In our tests of an earlier version of this method in GaN, emission peaks were 0.15 to 0.9 eV too low, or 4 to 26% of its gap.", "Where Mn has a partly filled d or f shell, its levels are less sure, since r²SCAN misplaces such a shell.", "No formation energy is given at a charge of +4, where the spin that lay lowest in PBEsol had some of its charge in a band, so that the one that was kept may be an excited state.", "With the Fermi level less than 0.43 eV below the conduction-band bottom its energy is below zero, so it would form until it had pushed the Fermi level back.", "At a charge of +2 and −2, where it isn't stable, the last carriers may be the band's own, which only so small a cell holds near the defect. The level (+1/0) lies inside r²SCAN's own valence band, and would leave the gap if it moved with that edge to HSE06's.", "The chemical potentials rest on energies at 0 K in r²SCAN, by our DFT code, of the elements, the host and any competing phases, each relaxed within its symmetry and searched for lower magnetic states in small cells. Those phases were picked from lists of known and predicted crystals by earlier calculations and learned potentials' estimates, so one may have been missed. Unmeasured cells that seem to be only the host with a little of the guest weren't counted.", "The formation energy depends only on the difference between the two chemical potentials, and other pairs may give the same.", "Only the nearest neighbours are listed, so longer bonds may be left out."], "on HSE06": ["Our DFT code then relaxed the perfect cell and seven of the defect's structures in HSE06, on the same lattice. The perfect cell's atoms hardly moved. The valence-band top and the gap of 2.29 eV are HSE06's by our DFT code for the crystal's own cell, whose atoms were relaxed likewise, but on a k-mesh and with its symmetry kept. That hardly changed the gap.", "At each structure's end our DFT code searched for a lower electronic state, with the net spin free. The atoms were held in that search, so it can miss a state that is lower only once they have moved. At a charge of +4 it found a state 1.21 eV lower, with a net moment of 2.0 μB, which isn't counted, since a carrier is in a band or a wide orbital there, which gains too much by exchange with itself in so small a cell.", "With r²SCAN, VASP also relaxed the states that are stable or nearly so in a larger supercell, of 96 atoms whose images lie 13.4 Å apart, and corrected them likewise. That changed their energies by −0.36 eV at +1, −0.18 eV at 0 and −0.01 eV at −1. HSE06 wasn't run in that cell, and its energies at those charges are given the same changes. A still larger cell might move a level by up to as much again, either way. Any other charge takes the change of the nearest one that was repeated.", "Counting from the valence-band top, the study from r²SCAN's energies, in the same gap, has (+1/0) at 0.24 eV; (0/−1) at 0.67 eV.", "At a charge of +1, with three unpaired electrons and 80% of the atoms' spin on one Mn, it has 4 P at 2.37 to 2.42 Å, where Ga had 4 P at 2.36 Å. At a charge of 0, with four unpaired electrons and 92% of the atoms' spin on one Mn, it has 4 P at 2.40 Å, where Ga had 4 P at 2.36 Å. At a charge of −1, with five unpaired electrons and 89% of the atoms' spin on one Mn, it has 4 P at 2.43 Å, where Ga had 4 P at 2.36 Å.", "In HSE06 some of the charge is in a band at a charge of −2, so that state is left out.", "The defect's own relaxation in HSE06 gained 0.02 eV at +4, 0.09 eV at +2, 0.08 eV at +1, 0.03 eV at 0 and 0.01 eV at −1.", "Of that relaxation, 0.05 eV is the correction for the cell's size, mostly for the ions' polarisation beyond it. The motion and its forces are only those within the cell. By the forces that set off that motion, the phonons' mean energy is 35 meV, and so the Huang–Rhys factor is 6.3. That makes the band 0.21 eV wide at half its height in the cold, and 0.27 eV at 300 K. The two states' parabolas cross 3.1 eV up, which is the classical barrier to capture without light. Any error in HSE06's gap passes into these energies. Stiff modes rule the phonons' mean energy, so the Huang–Rhys factor is a lower bound. This isn't the light of a transition within Mn's own d or f shells, which wasn't calculated. This hybrid's light, as it's calculated here, wasn't checked against measurement.", "Where Mn has a partly filled d or f shell, its levels are less sure, since its starting structures and spins come from semilocal functionals, and a hybrid too can misplace such a shell.", "The level (+1/0) lies so near the valence-band top that the charge +1 may not be stable.", "Only the nearest neighbours are listed, so longer bonds may be left out."], "on DD-RSH-CAM": ["Our DFT code then relaxed the perfect cell and seven of the defect's structures in DD-RSH-CAM, on the same lattice. The perfect cell's atoms moved by up to 0.01 Å, which gained 0.01 eV, and the defect's structures were given the same moves beforehand. The valence-band top and the gap of 2.38 eV are DD-RSH-CAM's by our DFT code for the crystal's own cell, whose atoms were relaxed likewise, but on a k-mesh and with its symmetry kept. That widened the gap by 0.01 eV. DD-RSH-CAM's share of exact exchange falls from 100% at short range to 11% at long range, which is the inverse of the crystal's electronic permittivity, and is half way between at 0.4 Å.", "At each structure's end our DFT code searched for a lower electronic state, with the net spin free. The atoms were held in that search, so it can miss a state that is lower only once they have moved. For the states that count it found none more than 0.03 eV lower.", "With r²SCAN, VASP also relaxed the states that are stable or nearly so in a larger supercell, of 96 atoms whose images lie 13.4 Å apart, and corrected them likewise. That changed their energies by −0.36 eV at +1, −0.18 eV at 0 and −0.01 eV at −1. DD-RSH-CAM wasn't run in that cell, and its energies at those charges are given the same changes. A still larger cell might move a level by up to as much again, either way. Any other charge takes the change of the nearest one that was repeated.", "Its levels in DD-RSH-CAM aren't settled, since at a charge of +1 a carrier has a wide orbital, which in so small a cell gains up to 0.2 eV too much by exchange with itself.", "Counting from the valence-band top, the study from r²SCAN's energies, in HSE06's gap of 2.3 eV, has (+1/0) at 0.24 eV; (0/−1) at 0.67 eV.", "These further numbers aren't settled. By DD-RSH-CAM's own states, at +4, +2, +1, 0, −1 and −2, (+1/0) lies 0.06 eV above the valence-band top, and (0/−1) lies 0.35 eV above the valence-band top. The energy of so spread a hole depends on the cell. At its one k-point, the perfect crystal's highest filled level lies 0.63 eV below the valence-band top, and the hole gains up to 0.21 eV by exchange with itself."]}, "run_times": ["HSE06 single point, with a search for lower states, in our DFT code, 2 runs (48 atoms): 100 to 305 s each on 8 vCPUs (AMD EPYC, Intel Xeon).", "HSE06 relaxation, with a search for lower states, in our DFT code, 8 runs (48 atoms): 170 to 1,064 s each on 8 vCPUs (AMD EPYC, Intel Xeon).", "HSE06 band edges of the host in our DFT code, 2 runs (8 atoms): 13 s each on 16 vCPUs (AMD EPYC).", "HSE06 relaxation of the host's own cell in our DFT code (8 atoms): 9 s on 8 vCPUs (AMD EPYC).", "DD-RSH-CAM single point, with a search for lower states, in our DFT code (48 atoms): 170 s on 8 vCPUs (Intel Xeon).", "DD-RSH-CAM relaxation, with a search for lower states, in our DFT code, 8 runs (48 atoms): 154 to 711 s each on 8 vCPUs (AMD EPYC, Intel Xeon).", "DD-RSH-CAM band edges of the host in our DFT code, 2 runs (8 atoms): 11 s each on 16 vCPUs (AMD EPYC).", "DD-RSH-CAM relaxation of the host's own cell in our DFT code (8 atoms): 35 s on 8 vCPUs (Intel Xeon).", "HSE06 single point of a reference in our DFT code, 2 runs (4 to 29 atoms): 24 to 716 s each on 8 vCPUs (AMD EPYC).", "r²SCAN single point, with a search for lower states, in our DFT code, 4 runs (48 atoms): 41 to 156 s each on 8 vCPUs (Intel Xeon).", "r²SCAN single point of a reference in our DFT code, 2 runs (4 to 29 atoms): 5 to 75 s each on 8 vCPUs (AMD EPYC)."]}